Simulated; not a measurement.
{"formula": "Au4GaGe", "space_group": "P2/m", "property": "orbital make-up of the electronic states", "method": {"name": "r²SCAN, with Löwdin's projections of the states", "program": "our DFT code", "known_error": "In our tests on 61 crystals, our DFT code and VASP agreed within 0.05 eV on a centre and 1 point on a share nine times in ten, but another choice of orbitals often changes a share by 10 to 60% of itself, and typically moves a centre by 0.1 eV, or by 0.3 for an early metal's d and 0.7 for a metal's p."}, "notes": ["Our DFT code projects the states on free atoms' orbitals, made orthogonal by Löwdin's method, and our own script averages over energy, so counts and shares are approximate.", "A shell's centre is the mean energy of the middle 80% of its filled states, over all its element's atoms, and its marks are the means around their 10% and 90% points. Its count includes its share of the bonds, so a formally empty shell has one too.", "Energies are from the Fermi level, and states are counted down to −12 eV, or −17 for Ga 4s, Ga 4p, Ge 4s and Ge 4p. A shell may have gaps between its marks, so its centre is a mean and needn't be a level. Weight in a distant band can pull a mark far out, and the centre too.", "Densities of states are of both spins, and are converged to about 5%, except beside narrow peaks and in dips. Those at the Fermi level are averaged over about 0.1 eV, so beside a steep edge they take in its tail.", "The rest of the states lies in shells that aren't named, such as most elements' outer s, or in no orbital, as between the atoms. Most metals' empty p shells aren't projected on, so their neighbours' counts and shares take in part of that weight.", "These states are calculated without spin–orbit coupling, which would split Au 5d."], "values": {"filled_shells": {"Au 5d": {"electrons_per_atom": 9.6, "centre_eV": -4.7, "lower_mark_eV": -6.3, "upper_mark_eV": -3.0}, "Ga 4s": {"electrons_per_atom": 1.4, "centre_eV": -6.41, "lower_mark_eV": -9.2, "upper_mark_eV": -0.9}, "Ga 4p": {"electrons_per_atom": 2.3, "centre_eV": -4.12, "lower_mark_eV": -7.5, "upper_mark_eV": -0.7}, "Ge 4s": {"electrons_per_atom": 1.8, "centre_eV": -8.28, "lower_mark_eV": -10.9, "upper_mark_eV": -1.7}, "Ge 4p": {"electrons_per_atom": 2.8, "centre_eV": -4.11, "lower_mark_eV": -7.2, "upper_mark_eV": -0.6}}, "states_at_the_fermi_level_per_eV_per_atom": 0.3, "mean_states_per_eV_per_atom_in_ranges_from_the_fermi_level": {"−1.5 to 0 eV": 0.34, "−0.3 to 0 eV": 0.33, "0 to 0.3 eV": 0.28, "0 to 1.5 eV": 0.29}, "shares_at_the_fermi_level_percent": {"Ge 4p": 23, "Au 5d": 20, "Ga 4p": 18, "Ga 4s": 8, "Ge 4s": 3, "the rest": 27}, "states_at_the_fermi_level_per_eV_per_atom_of_its_element": {"Au 5d": 0.09, "Ga 4s": 0.14, "Ga 4p": 0.32, "Ge 4s": 0.062, "Ge 4p": 0.42}}, "structure": {"cell": {"a": 3.894, "b": 3.497, "c": 7.953, "beta": 90.04}, "sites": [["Au", "2m", 0.1017, 0, 0.6707], ["Au", "2n", 0.3924, 0.5, 0.1664], ["Ga", "1a", 0, 0, 0], ["Ge", "1h", 0.5, 0.5, 0.5]], "relaxed_in": "r²SCAN", "starting_structure": "a calculated one from the Alexandria database"}, "ground_state": {"method": "r²SCAN", "program": "our DFT code", "energy_above_hull_meV_per_atom": 88, "magnetic_order": "none"}, "notes_on_the_results": {"notes": ["Within 1.5 eV of the Fermi level the density of states, per eV and atom and averaged over about 0.1 eV, is highest (0.38) at −1.40 eV. Within 1.5 eV of the Fermi level it is lowest (0.27) at +1.00 eV."]}, "run_times": {"this_property": ["Our DFT code, r²SCAN single point with density of states (6 atoms, 450 k-points, 2,907-point k-mesh for the density of states): 30 s on 16 vCPUs (AMD EPYC)."]}}